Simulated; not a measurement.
{"formula": "AgInS2", "space_group": "R-3m", "property": "electronic permittivity and Born charges", "method": {"name": "HSE06 perturbation theory, with the ions held, on the structure from r²SCAN", "program": "dft", "known_error": "In our tests of HSE06 on 19 crystals without moments, the electronic permittivity was typically 2% from the measured one, and at worst 35% too low."}, "notes": ["The indices and the reflectance, at normal incidence, hold well below the gap and above the vibrations, and the polarisability is by Clausius and Mossotti's relation. A single permittivity is a mean over directions, and the single index and the reflectance follow from the mean electronic permittivity. The principal indices are listed lowest first, and the birefringence is their spread.", "Tensors have x along a and y in the plane of a and b, and a Born tensor is that of the atom at its site's listed position, with a row for each direction of the field.", "The structure's stability wasn't tested in HSE06.", "The remaining notes are on the crystal's structure and ground state.", "The measured crystal that matches it was made under high pressure, and may be only metastable at normal pressure.", "A real form can lie above another if it is made at high pressure or temperature. DFT can also misrank two forms, as r²SCAN puts rutile above anatase, and hcp Co above bcc.", "r²SCAN puts Cu's and Ag's filled d levels too high, so such a compound's gap is typically 0.6 to 1.1 eV too narrow, and can close."], "caution": "Some of these results are doubtful; see the notes after them.", "structure": {"cell": {"a": 3.787, "c": 19.266}, "sites": [["Ag", "3a", 0, 0, 0], ["In", "3b", 0, 0, 0.5], ["S", "6c", 0, 0, 0.2442]], "relaxed_in": "r²SCAN", "starting_structure": "a calculated one from the Materials Project"}, "values": {"electronic_permittivity": 8.21, "refractive_index": 2.87, "principal_refractive_indices": [2.835, 2.88, 2.88], "birefringence": 0.045, "reflectance_below_the_gap": 0.233, "electronic_polarisability_Å3_per_formula_unit": 13.4, "electronic_permittivity_tensor": [[8.3, 0, 0], [0, 8.3, 0], [0, 0, 8.04]], "born_charges_e": [{"site": "Ag", "mean": 1.52, "tensor": [[1.45, 0, 0], [0, 1.45, 0], [0, 0, 1.66]]}, {"site": "In", "mean": 3.84, "tensor": [[4.23, 0, 0], [0, 4.23, 0], [0, 0, 3.06]]}, {"site": "S", "mean": -2.68, "tensor": [[-2.84, 0, 0], [0, -2.84, 0], [0, 0, -2.36]]}]}, "measured": ["Measured on AgInS2 (chalcopyrite, I-42d): refractive index 2.5."], "ground_state": {"method": "r²SCAN", "program": "dft", "energy_above_hull_meV_per_atom": 44, "magnetic_order": "none"}, "notes_on_the_results": {"notes": ["Where the gap without exact exchange is narrow or closed, as it is here, HSE06's electronic permittivity can be far off.", "The remaining notes are on the crystal's structure and ground state.", "The crystal lies 44 meV per atom above another structure of this formula, a measured one (COD 1509402) in space group I-42d."]}, "run_times": {"this_property": ["HSE06 single point (4 atoms, 108 k-points): 7 s on 16 vCPUs (AMD EPYC).", "HSE06 DFPT permittivity and Born charges with their ground state (4 atoms, 108 k-points, 864-point k-mesh for the field's response in a reduced basis, 48-point k-mesh for the exact exchange in that response): 5.1 min on 16 vCPUs (Intel Xeon).", "Together these used 83 vCPU-minutes."]}}